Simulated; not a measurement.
{"formula": "CaMgSi2O6", "space_group": "C2/c", "property": "point defect", "of": {"defect": "Mg vacancy"}, "method": {"name": "HSE06 supercell at one k-point, with the atoms held where r²SCAN left them after a search in PBEsol, and corrected for its size", "program": "VASP 6.6.1, with our DFT code for the band gap and the permittivities, and pydefect 0.10.1 for the correction", "known_error": "This sort of defect wasn't checked systematically, but donors' levels deeper than 0.1 eV were 0.3 eV from measured ones on average, and anion vacancies' 0.5 eV; it binds localised holes less deeply than our study in r²SCAN, by up to 2 eV in the widest gaps."}, "notes": ["Charges from +4 to −2 were calculated, in a supercell of 80 atoms whose images lie 9.8 Å apart. There, at one mean-value k-point, away from Γ, VASP relaxed 49 defect structures with PBEsol, and then, with r²SCAN, the best at each charge that the defect held. A relaxation stops, often at its first step in the second functional, once it is predicted to gain under 4 meV more in the first or 8 meV in the second, and that gain is counted. One that runs out of steps may have up to 50 meV left. The size correction (after Kumagai and Oba) uses a static permittivity of 7.3 to 9.5 by axis.", "Only the nearest neighbours are listed, so longer bonds may be left out.", "The remaining notes are on the crystal's structure and ground state.", "The gap in r²SCAN is typically 20 to 30% too narrow, by our tests."], "caution": "Some of these results are doubtful; see the notes after them.", "values": {"host_band_gap_eV": 7.01, "stable_charges": [2, 0, -2], "further_charges_may_be_stable": true, "transition_levels": [{"charges": "+2/0", "above_valence_band_eV": 0.99, "below_conduction_band_eV": 6.02}, {"charges": "0/-2", "above_valence_band_eV": 1.64, "below_conduction_band_eV": 5.37}]}, "structure": {"cell": {"a": 9.759, "b": 8.907, "c": 5.26, "beta": 105.98}, "sites": [["Ca", "4e", 0, 0.1993, 0.25], ["Mg", "4e", 0, 0.5913, 0.25], ["Si", "8f", 0.2136, 0.0935, 0.7691], ["O", "8f", 0.1157, 0.4123, 0.1425], ["O", "8f", 0.1382, 0.2505, 0.6798], ["O", "8f", 0.1494, 0.0174, 0.0028]], "relaxed_in": "r²SCAN", "starting_structure": "a measured one from the Crystallography Open Database"}, "ground_state": {"method": "r²SCAN", "program": "our DFT code", "energy_above_hull_meV_per_atom": 0, "magnetic_order": "none"}, "notes_on_the_results": {"notes": ["VASP then ran HSE06 on five of the defect's structures and on the perfect cell, with the atoms held. Those are the states that were stable in r²SCAN or might become so, and the hybrid hasn't tested any other charge. The valence-band top is the perfect cell's highest level, moved by r²SCAN's step from its k-point to the true top, and the gap of 7.0 eV is HSE06's by our DFT code.", "A hybrid can put a charge's structures and spins in another order than r²SCAN does, and tends to favour bonds between anions. So any other one that r²SCAN had relaxed was to be repeated too, if by r²SCAN's differences of energy it would come within 0.2 eV of being stable in HSE06, within 0.5 eV at a charge that HSE06 hadn't yet run, or within 0.8 eV where it has more such bonds than r²SCAN's choice. That added one run, at a charge of −1, but that changes none of the stable states.", "As the Fermi level rises through the gap, the defect's charge goes from +2 to 0, then −2. (+2/0) lies 0.99 eV above the valence-band top and 6.02 eV below the conduction-band bottom. It takes more than one electron at once, but a charge between may be stable, so a negative U isn't shown. (0/−2) lies 1.64 eV above the valence-band top and 5.37 eV below the conduction-band bottom. It takes more than one electron at once, but there the charge −1 lies 0.04 eV higher, so near that a negative U isn't shown.", "At a charge of −2, its 6 nearest O (at first 2.05 to 2.12 Å away) move about 0.15 Å outwards. At a charge of 0, one O atom nearby moves 1.0 Å, and then has 1 O at 1.49 Å and 1 Si at 1.71 Å, while one other O atom moves 0.5 Å. At a charge of +2, one O atom nearby moves 1.9 Å, into the empty site, and then has 2 O at 1.42 to 1.54 Å.", "At a charge of +2, HSE06 leaves a force of 1.5 eV/Å, net of any in the perfect cell, on an atom, so that state might gain up to some tenths of an eV by relaxing. With self-interaction taken out, the study in r²SCAN traps a hole 2.49 eV from the valence-band top, at a charge of −1. Methods can differ by half an eV or more on such a carrier, even on one structure.", "Where this defect's charge is +2 or +1, an atom has left its site, or a carrier lies some way off, so the defect has no clear centre. The size correction's point charge is then put at whichever of several places, among the defect's parts, makes the correction largest. One point charge describes so extended a defect only roughly, so those energies and their levels are less sure.", "At a charge of +4 at least one starting structure didn't settle, or rearranged the whole cell, and is left out. At a charge of 0 or above, the vacancy's holes can bond the anions around it in many ways. So further starting structures brought those anions together, or moved one towards the empty site. The most promising new structures, if any, were also relaxed in r²SCAN, and count where it finds them clearly lower. A still lower one isn't ruled out.", "The study in r²SCAN has these doubts, which the hybrid hasn't tested. With the Fermi level at the valence-band top, Si on Mg's site and a distant vacancy of Si together may cost less, so there this vacancy may turn into such a pair. With the Fermi level at the valence-band top, Ca on Mg's site and a distant vacancy of Ca together may cost less, so there this vacancy may turn into such a pair.", "In the study in r²SCAN, the last hole at a charge of +2 is bound hardly more deeply, if at all, than one that traps itself in the perfect crystal, which gains 0.91 eV with its self-interaction avoided. So it may belong or pass to the host, and that charge may not be stable. HSE06 often makes so wide a gap too narrow, by a few tenths of an eV or, in the widest, by over 2 eV, so levels may lie further from one edge or both than is given, and one just inside the true gap may be missed.", "Separate calculations, on this crystal or similar ones, suggest that, at a charge of +2, 0, −1 or −2, the vacancy may have a lower structure than this search found. So the values that this is estimated to change most aren't given, and others may be off by some tenths of an eV. The other values and notes are for the structures that were found, which may persist behind a barrier that wasn't calculated.", "The remaining notes are on the crystal's structure and ground state.", "Learned potentials relaxed some other structures of this formula and put them higher, and DFT didn't calculate them, so one may still be lower."]}, "run_times": {"this_property": ["Our DFT code, r²SCAN single point (20 atoms, 45 k-points): 6 s on 4 vCPUs (AMD EPYC).", "Our DFT code, HSE06 single point (20 atoms, 30 k-points): 35 s on 16 vCPUs (AMD EPYC).", "Our DFT code, r²SCAN single point with band energies (20 atoms, 90 k-points, bands at 4 k-points): 21 s on 4 vCPUs (AMD EPYC).", "Our DFT code, r²SCAN DFPT Γ-point phonons, permittivity and Born charges with their ground state (20 atoms, 45 k-points, further k-points of its own for the field's response): 82 s on 16 vCPUs (Intel Xeon).", "pydefect, finite-size charge corrections, 56 runs: 2 to 6 s each on 4 vCPUs, summing to 2.4 min.", "Its runs, timed or not, include those on the perfect crystal, and the semilocal search for the defect's structures."]}}